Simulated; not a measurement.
{"property": "binding energies and charge levels of a defect pair", "host": "3C-SiC", "formula": "SiC", "space_group": "F-43m", "defect": "B on a site of C next to P on a site of Si", "symbol": "B_C–P_Si", "method": "The defects' values and the gaps are calculated by DFT, and not measured. The main ones are the hybrid HSE06's, with r²SCAN's beside them where those were obtained. The program is the DFT code, a plane-wave PAW code, at 420 eV, with one mean-value k-point in each supercell. In every functional the cell is held at r²SCAN's lattice, and the host's sites and the distances between them are r²SCAN's. At each charge r²SCAN relaxed many starts in the small cell (sites, bonds made or broken, spins and random moves), and the best of those in the main cell. HSE06 then relaxed the best few at the charges that might be stable, with further starts where a carrier might settle on one atom. In the main cell the lowest states' energies add r²SCAN's change from that k-point to a 2×2×2 mesh. Charged cells have Kumagai and Oba's correction (Phys. Rev. B 89, 195205), by our own code, with the static permittivity. Band edges are the perfect crystal's in the same functional, a hybrid's from a coarse mesh plus r²SCAN's change to a fine one, and they aren't shifted to the measured gap. As a check of the size, r²SCAN's lowest structures were relaxed again in the large cell. There is no spin–orbit coupling, dispersion term or vibrational energy. Each run's spin is collinear and fixed. Open shells with no net spin were tried only on dangling bonds in a covalent crystal, or where some moments had turned over by themselves. Holes on separate anions were mostly tried only with parallel spins, so their net spin is undecided.", "known_error": "Against 60 measured levels of pairs, most of them in Si and none a deep one in an oxide, this method's HSE06 missed by 0.09 eV on average and by at most 0.42, so close levels or spins may be in the wrong order, and 14 of the 60 came out metastable or at or beyond a band's edge. Against 18 measured binding energies HSE06 missed by 0.21 eV on average and by at most 0.74, nearly always binding too strongly. Other functionals' values weren't checked against measurements. Levels in wide-gap oxides and nitrides are probably less sure, since they move with the share of exact exchange. The large cell moved about 95% of r²SCAN's levels and bindings by 0.09 eV or less, though it tends to move a layered host's further. Searching 61 defects again, with three times the random moves, found a lower state in HSE06 for 5 of them, by 0.2 to 0.5 eV, and at 7 of 183 stable charges.", "definitions": "The two parts are nearest neighbours of their kinds of site, and an interstitial lies beside its partner or on an atom beside it. A binding energy is the separate parts' energy less the pair's, so it's positive where they attract. At a fixed charge the parts share it in the cheapest way that their counted states allow, which may leave a hole (h⁺) or an electron (e⁻) to the crystal. At a given Fermi level each has its own stable charge, and electrons come and go at that level. A neutral defect is the lowest of its neutral state and its charged ones with their carriers given to the crystal, at the band's edge or self-trapped. Each charge has the lowest sites, shape and spin that were found for it, so a level may join states on unlike sites. Levels are thermodynamic. Stable charges, structures and unlabelled values are HSE06's. A level at or just beyond an edge is of a localised state, and may lie inside the real gap, above all where HSE06's is too narrow. Another functional's values are for the same charges, from its own valence band, and may lie outside its own gap. They're left out where no such state was obtained in it, or its lowest isn't counted. A state isn't counted if a carrier has over 30% of its weight spread on the far half of the atoms, so shallow, hydrogen-like levels are missing, and such a donor or acceptor shows as charged across the gap. Nor is one in which the host breaks down at an extreme charge, by joining its anions with more holes than the parts bring or by further atoms leaving their sites, though most that have a milder charge's shape do count, as do most pairs with v_O at +2. Such states weren't searched in full. A state's energy is its cell's less the perfect cell's, with its electrons exchanged at the valence band's top and no reservoir for its atoms. Its nearest atoms are in Å from its middle. An atom's moment is the spin in its share of the cell, which can be a neighbour's dangling bond's. A small v is a vacancy.", "notes_with_values_in_HSE06_unless_they_name_another_method": [], "band_gap_eV": {"HSE06": 2.23, "r2SCAN": 1.71}, "binding_energies": {"at_fixed_charge": [{"reaction": "B_C(0) + P_Si(+1) → B_C–P_Si(+1)", "binding_eV": {"HSE06": 0.73, "r2SCAN": 0.77, "r2SCAN_in_the_large_cell": 0.79}}, {"reaction": "B_C(-1) + P_Si(+1) → B_C–P_Si(0)", "binding_eV": {"HSE06": 1.21, "r2SCAN": 1.21, "r2SCAN_in_the_large_cell": 1.21}}], "by_fermi_level_in_HSE06": [{"fermi_level": "the valence band's top", "reaction": "B_C(+1) + P_Si(+1) + e⁻ → B_C–P_Si(+1)", "binding_eV": {"HSE06": 0.56}}, {"fermi_level": "mid-gap", "reaction": "B_C(-1) + P_Si(+1) → B_C–P_Si(0)", "binding_eV": {"HSE06": 1.21}}, {"fermi_level": "the conduction band's bottom", "reaction": "B_C(-1) + P_Si(+1) → B_C–P_Si(0)", "binding_eV": {"HSE06": 1.21}}], "between_neutral_defects_in_HSE06": {"binding_eV": {"HSE06": 2.77}, "with_their_carriers_in_the_crystal": ["P_Si(+1)"]}, "further_apart_in_r2SCAN": {"charge": 0, "about": "Some pairings beyond nearest neighbours, on the nearest pair's kinds of site, each relaxed once at its spin, with no search. A negative energy means that it's bound more strongly.", "pairings": [{"sites_apart_Å": 3.61, "energy_above_the_nearest_pair_eV": {"r2SCAN": 0.85}}]}}, "stable_charges_in_HSE06": [1, 0], "charge_transition_levels": [{"transition": "(+1/0)", "above_valence_band_eV": {"HSE06": 0.18, "r2SCAN": -0.03, "r2SCAN_in_the_large_cell": 0.0}, "below_conduction_band_in_HSE06_eV": 2.05}], "parts_alone": {"B_C": {"stable_charges_in_HSE06": [1, 0, -1], "charge_transition_levels": [{"transition": "(+1/0)", "above_valence_band_eV": {"HSE06": 0.17, "r2SCAN": -0.01, "r2SCAN_in_the_large_cell": 0.03}, "below_conduction_band_in_HSE06_eV": 2.06}, {"transition": "(0/-1)", "above_valence_band_eV": {"HSE06": 0.67, "r2SCAN": 0.41, "r2SCAN_in_the_large_cell": 0.43}, "below_conduction_band_in_HSE06_eV": 1.56}]}, "P_Si": {"stable_charges_in_HSE06": [1], "charge_transition_levels": []}}, "states": [{"method": "HSE06, with r²SCAN's change to the finer mesh in its energy", "charge": 2, "stable_for_fermi_levels_eV": null, "net_spin_μB": 0, "structure": "One B lies on a 4-fold site of C, with 1 P at 1.87 Å and 3 Si at 1.95 to 2.08 Å. One P lies on a 4-fold site of Si, with 3 C at 1.82 to 1.83 Å and 1 B at 1.87 Å. Those two atoms are 1.87 Å apart.", "energy_eV": {"HSE06": -23.342}, "of_which_Kumagai_Oba_correction_eV": 0.521}, {"method": "HSE06, with r²SCAN's change to the finer mesh in its energy", "charge": 1, "stable_for_fermi_levels_eV": [0.0, 0.18], "net_spin_μB": 1, "structure": "One P lies on a 4-fold site of Si, with 3 C at 1.83 Å and 1 B at 1.86 Å. One B lies on a 4-fold site of C, with 1 P at 1.86 Å and 3 Si at 1.95 to 2.02 Å. Those two atoms are 1.86 Å apart. Its largest moments, in μB, are 0.32 on B.", "energy_eV": {"HSE06": -23.683}, "of_which_Kumagai_Oba_correction_eV": 0.143, "nearest_atoms": ["P 0.52 -0.55 0.55", "B -0.52 0.55 -0.55", "C -0.56 -1.59 1.59", "C 1.57 -1.59 -0.53", "C 1.57 0.53 1.59", "Si 0.53 1.71 -1.71", "Si -1.78 1.69 0.54", "Si -1.78 -0.54 -1.69"]}, {"method": "HSE06, with r²SCAN's change to the finer mesh in its energy", "charge": 0, "stable_for_fermi_levels_eV": [0.18, 2.23], "net_spin_μB": 0, "structure": "One B lies on a 4-fold site of C, with 1 P at 1.85 Å and 3 Si at 1.94 Å. One P lies on a 4-fold site of Si, with 3 C at 1.84 Å and 1 B at 1.85 Å. Those two atoms are 1.85 Å apart.", "energy_eV": {"HSE06": -23.502}, "of_which_Kumagai_Oba_correction_eV": 0, "nearest_atoms": ["B -0.53 -0.53 0.53", "P 0.53 0.53 -0.53", "C 1.60 -0.52 -1.60", "C -0.52 1.60 -1.60", "C 1.60 1.60 0.52", "Si 0.55 -1.67 1.67", "Si -1.67 0.55 1.67", "Si -1.67 -1.67 -0.55"]}], "search": {"charges_tried": [-2, -1, 0, 1, 2, 3, 4], "r2SCAN_relaxations_in_the_small_cell": 299, "r2SCAN_relaxations_in_the_main_cell": 9, "HSE06_relaxations": 3}, "host_crystal": {"lattice": "relaxed in r²SCAN", "primitive_cell_Å": ["2.1781 -2.1781 0.0000", "-2.1781 0.0000 -2.1781", "2.1781 2.1781 0.0000"], "atoms_Å": ["Si 0.0000 0.0000 0.0000", "C 1.0891 -1.0891 -1.0891"], "static_permittivity_in_r2SCAN_xx_yy_zz": [9.8, 9.8, 9.8], "supercells": {"small": {"atoms": 90, "nearest_image_Å": 10.2}, "main": {"atoms": 216, "nearest_image_Å": 13.1, "matrix": [[-3, 0, 3], [-3, 0, -3], [-3, -6, -3]], "k_point": [0.23, -0.23, -0.25]}, "large": {"atoms": 512, "nearest_image_Å": 17.4}}}, "run_times": ["search of many r²SCAN relaxations, four at a time, in the small cell, 11 runs (90 atoms): 301 to 1,043 s each on 16 vCPUs (AMD EPYC).", "r²SCAN relaxation, in the main cell, 11 runs: 41 to 330 s each on 8 vCPUs (AMD EPYC).", "HSE06 band edges, in the primitive cell (2 atoms): 6 s on 32 vCPUs (AMD EPYC).", "r²SCAN band edges, in the primitive cell, 2 runs (2 atoms): 4 to 17 s each on 32 vCPUs (AMD EPYC).", "HSE06 relaxation, in the main cell, 4 runs: 5 to 12 s each on one H100.", "r²SCAN single point, in the main cell on 2×2×2 k-points, 8 runs: 54 to 133 s each on 16 vCPUs (AMD EPYC, Intel Xeon).", "r²SCAN single point, in the main cell, 3 runs: 26 to 66 s each on 8 vCPUs (AMD EPYC).", "r²SCAN relaxation, in the large cell, 3 runs: 6 to 9 s each on one H100."]}